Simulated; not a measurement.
{"series": "The ions of ZrCl₄₋ₙ(OMe)ₙ, in the gas", "what_changes": "the number of Cl ligands that OMe replaces, n", "about": "These values are gathered from the members' own records, and the series may have further members that aren't given here. A pair of members is compared in the methods that have both. The methods disagree on it if two put it in opposite orders, each by more than any stated margin, and it's otherwise too close to tell if one is within that margin. Signs are counted likewise. A percentage is null where the mean size is within the margin. Agreement between methods doesn't show that they're right.", "quantities": [{"quantity": "the vertical ionisation energy, in eV", "methods_and_checks": ["Single points in PySCF, in a triple-zeta basis with diffuse functions (quadruple zeta for CCSD(T)), on ωB97X-D3(BJ) structures, with a shared spin–orbit shift and, unless the value is vertical, zero-point energy. A member may never have been made. The check that follows covers only the members that are marked as within it. On 24 measured vertical ionisation energies of transition metals' compounds (d⁰ and d¹⁰ halides and oxides, metallocenes and two carbonyls), ωB97M-V is off by a mean of 0.22 eV (2.3%), which passes the limit of 5% that was set beforehand, as do its trends."], "members": [{"member": "ZrCl4", "note": "It's within the check.", "ωB97M-V": 11.99, "PBE0-D3(BJ)": 11.48, "r²SCAN-D4": 11.17, "B2GP-PLYP-D3(BJ)": 11.8, "CCSD(T)": 12.01}, {"member": "ZrCl3(OMe)", "ωB97M-V": 11.36, "PBE0-D3(BJ)": 10.86, "r²SCAN-D4": 10.5, "B2GP-PLYP-D3(BJ)": 11.47, "CCSD(T)": 11.49}, {"member": "ZrCl2(OMe)2", "ωB97M-V": 10.78, "PBE0-D3(BJ)": 10.23, "r²SCAN-D4": 9.83, "B2GP-PLYP-D3(BJ)": 10.72, "CCSD(T)": 10.88}, {"member": "ZrCl(OMe)3", "ωB97M-V": 10.21, "PBE0-D3(BJ)": 9.62, "r²SCAN-D4": 9.18, "B2GP-PLYP-D3(BJ)": 9.97}, {"member": "Zr(OMe)4", "ωB97M-V": 9.69, "PBE0-D3(BJ)": 9.07, "r²SCAN-D4": 8.56, "B2GP-PLYP-D3(BJ)": 9.59, "CCSD(T)": 9.77}], "agreement": {"margin": 0.05, "all methods": {"on_each_member's_sign": {"agree": 5, "disagree": 0}, "on_each_pair's_order": {"agree": 10, "disagree": 0}}, "PBE0-D3(BJ) against ωB97M-V": {"on_each_member's_sign": {"agree": 5, "disagree": 0}, "on_each_pair's_order": {"agree": 10, "disagree": 0}, "mean_difference": -0.554, "mean_absolute_difference_as_percent_of_the_mean_size": 5.1, "mean_absolute_difference_in_changes_between_members_as_percent_of_their_mean_size": 5.6}, "r²SCAN-D4 against ωB97M-V": {"on_each_member's_sign": {"agree": 5, "disagree": 0}, "on_each_pair's_order": {"agree": 10, "disagree": 0}, "mean_difference": -0.958, "mean_absolute_difference_as_percent_of_the_mean_size": 8.9, "mean_absolute_difference_in_changes_between_members_as_percent_of_their_mean_size": 13.7}, "B2GP-PLYP-D3(BJ) against ωB97M-V": {"on_each_member's_sign": {"agree": 5, "disagree": 0}, "on_each_pair's_order": {"agree": 10, "disagree": 0}, "mean_difference": -0.096, "mean_absolute_difference_as_percent_of_the_mean_size": 1.3, "mean_absolute_difference_in_changes_between_members_as_percent_of_their_mean_size": 14.4}, "CCSD(T) against ωB97M-V": {"on_each_member's_sign": {"agree": 4, "disagree": 0}, "on_each_pair's_order": {"agree": 6, "disagree": 0}, "mean_difference": 0.0825, "mean_absolute_difference_as_percent_of_the_mean_size": 0.8, "mean_absolute_difference_in_changes_between_members_as_percent_of_their_mean_size": 4.7}}}, {"quantity": "the adiabatic ionisation energy, in eV", "methods_and_checks": ["Single points in PySCF, in a triple-zeta basis with diffuse functions (quadruple zeta for CCSD(T)), on ωB97X-D3(BJ) structures, with a shared spin–orbit shift and, unless the value is vertical, zero-point energy. A member may never have been made. Each ion has the lowest form that any start reached. Other isomers weren't searched for, and may lie lower. The check that follows covers only the members that are marked as within it. On 23 measured adiabatic ionisation energies of transition metals' compounds (small oxides, carbonyls, Cp compounds and three monofluorides), ωB97M-V is off by a mean of 0.22 eV (2.9%), which passes the limit of 5% that was set beforehand, as do its trends."], "members": [{"member": "ZrCl4", "ωB97M-V": 11.3, "PBE0-D3(BJ)": 11.11, "r²SCAN-D4": 11.08, "B2GP-PLYP-D3(BJ)": 11.29, "CCSD(T)": 11.4}, {"member": "ZrCl3(OMe)", "ωB97M-V": 10.55, "PBE0-D3(BJ)": 10.37, "r²SCAN-D4": 10.25, "B2GP-PLYP-D3(BJ)": 10.66, "CCSD(T)": 10.75}, {"member": "ZrCl2(OMe)2", "ωB97M-V": 9.99, "PBE0-D3(BJ)": 9.81, "r²SCAN-D4": 9.68, "B2GP-PLYP-D3(BJ)": 10.08, "CCSD(T)": 10.16}, {"member": "ZrCl(OMe)3", "ωB97M-V": 9.46, "PBE0-D3(BJ)": 9.29, "r²SCAN-D4": 9.14, "B2GP-PLYP-D3(BJ)": 9.52}, {"member": "Zr(OMe)4", "note": "In r²SCAN-D4 the adiabatic ionisation energy is above the vertical one, by up to 0.13 eV in electronic energy, which a method's own lowest structures and states couldn't give. These are single points on ωB97X-D3(BJ)'s, so at least one of the two values is poor there.", "ωB97M-V": 9.0, "PBE0-D3(BJ)": 8.83, "r²SCAN-D4": 8.66, "B2GP-PLYP-D3(BJ)": 9.04, "CCSD(T)": 9.13}], "agreement": {"margin": 0.05, "all methods": {"on_each_member's_sign": {"agree": 5, "disagree": 0}, "on_each_pair's_order": {"agree": 10, "disagree": 0}}, "PBE0-D3(BJ) against ωB97M-V": {"on_each_member's_sign": {"agree": 5, "disagree": 0}, "on_each_pair's_order": {"agree": 10, "disagree": 0}, "mean_difference": -0.178, "mean_absolute_difference_as_percent_of_the_mean_size": 1.8, "mean_absolute_difference_in_changes_between_members_as_percent_of_their_mean_size": 0.9}, "r²SCAN-D4 against ωB97M-V": {"on_each_member's_sign": {"agree": 5, "disagree": 0}, "on_each_pair's_order": {"agree": 10, "disagree": 0}, "mean_difference": -0.298, "mean_absolute_difference_as_percent_of_the_mean_size": 3.0, "mean_absolute_difference_in_changes_between_members_as_percent_of_their_mean_size": 4.6}, "B2GP-PLYP-D3(BJ) against ωB97M-V": {"on_each_member's_sign": {"agree": 5, "disagree": 0}, "on_each_pair's_order": {"agree": 10, "disagree": 0}, "mean_difference": 0.058, "mean_absolute_difference_as_percent_of_the_mean_size": 0.6, "mean_absolute_difference_in_changes_between_members_as_percent_of_their_mean_size": 5.1}, "CCSD(T) against ωB97M-V": {"on_each_member's_sign": {"agree": 4, "disagree": 0}, "on_each_pair's_order": {"agree": 6, "disagree": 0}, "mean_difference": 0.15, "mean_absolute_difference_as_percent_of_the_mean_size": 1.5, "mean_absolute_difference_in_changes_between_members_as_percent_of_their_mean_size": 4.6}}}, {"quantity": "the adiabatic electron affinity, in eV", "methods_and_checks": ["Single points in PySCF, in a triple-zeta basis with diffuse functions (quadruple zeta for CCSD(T)), on ωB97X-D3(BJ) structures, with a shared spin–orbit shift and, unless the value is vertical, zero-point energy. A member may never have been made. Each ion has the lowest form that any start reached. Other isomers weren't searched for, and may lie lower. The check that follows covers only the members that are marked as within it. On 36 measured adiabatic electron affinities of transition metals' compounds (mostly oxides and carbonyls, with only two halides), ωB97M-V is off by a mean of 0.20 eV (9.8%), which passes the limit of 12% that was set beforehand, as do its trends."], "members": [{"member": "ZrCl4", "ωB97M-V": 1.69, "PBE0-D3(BJ)": 1.58, "r²SCAN-D4": 1.51, "B2GP-PLYP-D3(BJ)": 1.53, "CCSD(T)": 1.57}, {"member": "ZrCl3(OMe)", "ωB97M-V": 1.04, "PBE0-D3(BJ)": 0.98, "r²SCAN-D4": 0.96, "B2GP-PLYP-D3(BJ)": 0.89, "CCSD(T)": 0.94}, {"member": "ZrCl2(OMe)2", "ωB97M-V": 0.48, "PBE0-D3(BJ)": 0.44, "r²SCAN-D4": 0.49, "B2GP-PLYP-D3(BJ)": 0.35, "CCSD(T)": 0.41}, {"member": "ZrCl(OMe)3", "note": "In ωB97M-V the anion lies above the neutral and a free electron, so it's at best metastable.", "ωB97M-V": -0.02, "PBE0-D3(BJ)": -0.02, "r²SCAN-D4": 0.07, "B2GP-PLYP-D3(BJ)": -0.13}, {"member": "Zr(OMe)4", "note": "In ωB97M-V the anion lies above the neutral and a free electron, so it's at best metastable.", "ωB97M-V": -0.54, "PBE0-D3(BJ)": -0.5, "r²SCAN-D4": -0.35, "B2GP-PLYP-D3(BJ)": -0.62, "CCSD(T)": -0.55}], "agreement": {"margin": 0.05, "all methods": {"on_each_member's_sign": {"agree": 4, "disagree": 1}, "on_each_pair's_order": {"agree": 10, "disagree": 0}}, "PBE0-D3(BJ) against ωB97M-V": {"on_each_member's_sign": {"agree": 4, "disagree": 0, "too_close_to_tell": 1}, "on_each_pair's_order": {"agree": 10, "disagree": 0}, "mean_difference": -0.034, "mean_absolute_difference_as_percent_of_the_mean_size": 6.6, "mean_absolute_difference_in_changes_between_members_as_percent_of_their_mean_size": 6.5}, "r²SCAN-D4 against ωB97M-V": {"on_each_member's_sign": {"agree": 4, "disagree": 0, "too_close_to_tell": 1}, "on_each_pair's_order": {"agree": 10, "disagree": 0}, "mean_difference": 0.006, "mean_absolute_difference_as_percent_of_the_mean_size": 14.6, "mean_absolute_difference_in_changes_between_members_as_percent_of_their_mean_size": 16.5}, "B2GP-PLYP-D3(BJ) against ωB97M-V": {"on_each_member's_sign": {"agree": 4, "disagree": 0, "too_close_to_tell": 1}, "on_each_pair's_order": {"agree": 10, "disagree": 0}, "mean_difference": -0.126, "mean_absolute_difference_as_percent_of_the_mean_size": 16.7, "mean_absolute_difference_in_changes_between_members_as_percent_of_their_mean_size": 3.6}, "CCSD(T) against ωB97M-V": {"on_each_member's_sign": {"agree": 4, "disagree": 0}, "on_each_pair's_order": {"agree": 6, "disagree": 0}, "mean_difference": -0.075, "mean_absolute_difference_as_percent_of_the_mean_size": 8.0, "mean_absolute_difference_in_changes_between_members_as_percent_of_their_mean_size": 5.0}}}, {"quantity": "the peak of the total cross section for ionisation by electrons, in Å²", "methods_and_checks": ["The binary-encounter-Bethe (BEB) model, on PySCF's Hartree–Fock orbitals with its threshold moved to DFT's ionisation energy, or on G₀W₀'s levels from ωB97X-D3(BJ). Both have core potentials beyond Ne. On 1 measured peak cross section of a transition metal's compound, BEB on Hartree–Fock's levels is off by 0.30 Å² (2.0%), but that is too few to judge."], "members": [{"member": "ZrCl4", "BEB on Hartree–Fock's levels": 15.4, "BEB on G₀W₀'s levels": 17.3}, {"member": "ZrCl3(OMe)", "BEB on Hartree–Fock's levels": 16.7, "BEB on G₀W₀'s levels": 18.9}, {"member": "ZrCl2(OMe)2", "BEB on Hartree–Fock's levels": 17.9, "BEB on G₀W₀'s levels": 20.6}, {"member": "ZrCl(OMe)3", "BEB on Hartree–Fock's levels": 19.4, "BEB on G₀W₀'s levels": 22.5}, {"member": "Zr(OMe)4", "BEB on Hartree–Fock's levels": 21.6, "BEB on G₀W₀'s levels": 24.6}], "agreement": {"BEB on G₀W₀'s levels against BEB on Hartree–Fock's levels": {"on_each_member's_sign": {"agree": 5, "disagree": 0}, "on_each_pair's_order": {"agree": 10, "disagree": 0}, "mean_difference": 2.58, "mean_absolute_difference_as_percent_of_the_mean_size": 14.2, "mean_absolute_difference_in_changes_between_members_as_percent_of_their_mean_size": 21.2}}}, {"quantity": "the mean static electronic polarisability, in Å³", "methods_and_checks": ["ωB97M-V without its VV10 term, in PySCF, with all electrons in x2c-TZVPPall and diffuse functions. The polarisability is the electronic part alone, from the dipole in small static fields. The check that follows covers only the members that are marked as within it. On 16 measured polarisabilities (of hydrides, halides, three metallocenes and OsO4), ωB97M-V is off by a mean of 0.31 Å³ (3.6%), which passes the limit of 6% that was set beforehand, as do its trends."], "members": [{"member": "ZrCl4", "ωB97M-V": 14.3}, {"member": "ZrCl3(OMe)", "ωB97M-V": 15.0}, {"member": "ZrCl2(OMe)2", "ωB97M-V": 15.7}, {"member": "ZrCl(OMe)3", "ωB97M-V": 16.4}, {"member": "Zr(OMe)4", "ωB97M-V": 17.0}]}]}